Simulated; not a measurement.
{"formula": "Y5ZnIn4", "space_group": "P4/mmm", "property": "electron–phonon coupling and superconductivity", "method": {"name": "An attempt at harmonic phonons and their coupling to the electrons by linear response in r²SCAN, without spin–orbit coupling", "program": "dft", "known_error": "In our tests, several metals that have been made had an imaginary phonon in PBEsol, and of the 48 that didn't, three had one in r²SCAN."}, "notes": ["The run wasn't on the structure given, but on the one to which it relaxes again in r²SCAN without moments."], "caution": "The crystal's structure or ground state is in some doubt; see the notes after the results.", "structure": {"cell": {"a": 3.595, "c": 19.86}, "sites": [["Y", "1a", 0, 0, 0], ["Y", "2g", 0, 0, 0.208], ["Y", "2g", 0, 0, 0.413], ["Zn", "1d", 0.5, 0.5, 0.5], ["In", "2h", 0.5, 0.5, 0.1044], ["In", "2h", 0.5, 0.5, 0.3121]], "relaxed_in": "r²SCAN", "starting_structure": "a calculated one from the Alexandria database"}, "values": {"electron_phonon_coupling_lambda": null, "superconducting_temperature_K": null}, "ground_state": {"method": "r²SCAN", "program": "dft", "energy_above_hull_meV_per_atom": 24, "magnetic_order": "antiferromagnetic", "kind_of_order_is_decided_in_this_method": false}, "notes_on_the_results": {"notes": ["No value is given. The ground state has moments, which a run in PBEsol didn't keep, and this calculation is of the crystal without them.", "In r²SCAN it has an imaginary harmonic phonon, of 1.6i meV at q = (0.5, 0, 0) in the reciprocal axes of the cell that is given, which is small enough to be an error of the meshes or the functional. In that phonon, In has 61% of the atoms' mean square displacement and Y 39%. That displacement is 61% in the plane of a and b and 39% along c. Of the mean square motion between In and its nearest neighbours (Y), 1% is along the bonds and the rest across them. There were 2 runs, in which the phonons' mesh, the k-points and the Fermi surface's mesh stood for supercells of the following widths. At 14, 29 and 87 Å, a calculated phonon was imaginary, at 1.9i meV. At 14, 43 and 87 Å, a calculated phonon was imaginary, at 1.6i meV.", "The remaining notes are on the crystal's structure and ground state.", "The magnetic order is undecided, since the lowest states are too close to rank with confidence. DFT often gives a metal weak moments that the real one lacks, so this one's may not be real."]}, "run_times": {"this_property": ["r²SCAN single point, 2 runs (10 atoms): 9 s (50 k-points) and 26 s (392 k-points) on 4 vCPUs (Intel Xeon).", "r²SCAN relaxation (10 atoms, 144 k-points, 4 steps): 7 s on 16 vCPUs (Intel Xeon).", "r²SCAN DFPT electron–phonon coupling with its ground state, Boltzmann resistivity and Eliashberg equations, completed despite an imaginary phonon, 2 runs (10 atoms, 16-point q-mesh, 3,456-point fine k- and q-mesh): 29 min (128 k-points) and 36 min (432 k-points) on 60 vCPUs (Intel Xeon).", "Together these used 65 vCPU-hours."]}}